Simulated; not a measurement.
{"formula": "CaNb(PO4)2", "space_group": "C2/m", "property": "surface energy and band edges", "of": {"face": "(0 0 1)", "termination": "half a plane of Ca, with O at 0.58 Å beneath it as cut"}, "method": {"name": "r²SCAN on a slab, with HSE06 for the band edges that are marked so", "program": "dft", "known_error": "Magnets with a gap are untested, and on ten faces of other crystals ionisation energies were on average 0.8 eV too low in r²SCAN and 0.4 eV off in HSE06, and up to 1.7 and 1.1 too low."}, "notes": ["The slab was started in the crystal's magnetic order, and no other was tried at the face.", "The band edges are the crystal's own, and leave out the face's states in the gap.", "The moments are sizes, for each element's outermost atoms, however deep those lie. Each is within a sphere whose radius is about 0.4 of its atom's shortest bond, so a change in that bond at the face changes the value by that alone.", "The cut leaves half of one plane on each side, and a face that ends in a whole plane can have very different values.", "The cut breaks 13.9 Ca–O (2.33 to 2.46 Å) bonds per nm², for the two new faces together.", "The slab's atoms weren't shaken in DFT, so any distortion that orders the orbitals at the face may have been missed. In our tests with a U on six faces whose ions have a choice of orbitals, shaking lowered two surface energies, by 12 and 23%.", "The slab is bare and stoichiometric. A learned potential (PET-OMat) chose its cut and starting positions, from which r²SCAN relaxed it, with its middle held. A reconstruction may have been missed.", "The remaining notes are on the crystal's structure and ground state.", "r²SCAN can choose the wrong magnetic order, or give one to a crystal that really has none."], "caution": "The crystal's structure or ground state is in some doubt; see the notes after the results.", "structure": {"cell": {"a": 8.114, "b": 5.334, "c": 7.141, "beta": 91.82}, "sites": [["Ca", "2a", 0, 0, 0], ["Nb", "2c", 0, 0, 0.5], ["P", "4i", 0.3591, 0, 0.7352], ["O", "4i", 0.2369, 0, 0.563], ["O", "4i", 0.2766, 0, 0.9193], ["O", "8j", 0.0338, 0.26, 0.2833]], "relaxed_in": "r²SCAN", "starting_structure": "a calculated one from the Alexandria database", "slab": {"atoms": 144, "thickness_A": 21.4, "surface_cell": {"a": 9.71, "b": 9.71, "gamma": 113.4}}}, "values": {"surface_energy_J_per_m2": 0.78, "ionisation_energy_eV": 2.86, "electron_affinity_eV": 1.87, "ionisation_energy_hse06_eV": 3.8, "electron_affinity_hse06_eV": 1.43, "gap_at_face_eV": 0.66, "filled_surface_states_above_valence_top_eV": 0.33, "tensile_surface_stress_averaged_over_directions_N_per_m": -0.9, "outer_atoms_move_out_from_slab_middle_A": {"Ca": -0.35}, "moment_within_spheres_of_topmost_atoms_μB": {"Nb": 0.45}, "their_moment_within_spheres_in_the_crystal_μB": {"Nb": 0.46}}, "ground_state": {"method": "r²SCAN", "program": "dft", "energy_above_hull_meV_per_atom": 48, "magnetic_order": "antiferromagnetic"}, "notes_on_the_results": {"notes": ["The remaining notes are on the crystal's structure and ground state.", "Without a U, the gap in r²SCAN of a compound with moments on an open d shell can be several times too narrow."]}, "run_times": {"this_property": ["The learned potential PET-OMat, first guess at the structure, which DFT may not use (24 atoms): 11 s on 4 vCPUs (AMD EPYC).", "The learned potential PET-OMat, screening and relaxations of candidate slabs, 4 runs: from 3.5 min (at most 96 atoms, 1 face) to 14 min (at most 96 atoms, 12 faces) on 16 vCPUs, summing to 32 min.", "r²SCAN relaxation in a fixed cell, 6 runs (spin-polarised, cell with vacuum): from 2.0 min (96 atoms, 4 k-points, 6 steps) to 7.4 min (144 atoms, 9 k-points, 9 steps) on 16 vCPUs, summing to 22 min.", "r²SCAN single point, 10 runs (spin-polarised): from 8 s (24 atoms, 54 k-points) to 11 min (144 atoms, 12 k-points, cell with vacuum) on 16 vCPUs, summing to 25 min.", "r²SCAN single point with band energies, 3 runs (spin-polarised): from 6 s (24 atoms, 32 k-points, bands at 1 k-point) to 6.2 min (144 atoms, 12 k-points, bands at 17 k-points, cell with vacuum) on 16 vCPUs (AMD EPYC), summing to 10 min.", "HSE06 single point (24 atoms, 32 k-points, spin-polarised): 47 s on 16 vCPUs (AMD EPYC).", "HSE06 single point, 2 runs (96 atoms, 4 k-points, spin-polarised, cell with vacuum): 6.5 to 9.8 min each on 16 vCPUs (Intel Xeon).", "Together these used 29 vCPU-hours.", "These runs were for 3 cuts of its faces together."]}}